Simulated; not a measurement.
{"formula": "LiCoPO4", "space_group": "C2/c", "property": "electronic permittivity and Born charges", "method": {"name": "HSE06 perturbation theory, with the ions held, on the structure from r²SCAN+U (U = 2.3 eV on Co), in its magnetic order", "program": "dft", "known_error": "In our tests of HSE06 on 15 magnetic insulators, beside four in which it gave no value or didn't finish, the electronic permittivity was typically 6% from the measured one, and no crystal's mean error was much over 10%, except in two compounds of Eu, whose values were 20 and 51% too high."}, "notes": ["The indices and the reflectance, at normal incidence, hold well below the gap and above the vibrations, and the polarisability is by Clausius and Mossotti's relation. A single permittivity is a mean over directions, and the single index and the reflectance follow from the mean electronic permittivity. The principal indices are listed lowest first, and the birefringence is their spread.", "Tensors have x along a and y in the plane of a and b, and a Born tensor is that of the atom at its site's listed position, with a row for each direction of the field. An element's sites are numbered in the structure's order.", "The structure's stability wasn't tested in HSE06.", "The remaining notes are on the crystal's structure and ground state.", "In our tests on oxides, the gap in r²SCAN with a U missed measured ones by 0.5 eV on average, and was about as often too wide as too narrow.", "r²SCAN+U can choose the wrong magnetic order, or give one to a crystal that really has none.", "With a U, an order of the d orbitals can distort a crystal far more than it really does."], "structure": {"cell": {"a": 5.447, "b": 8.168, "c": 6.18, "beta": 90.32}, "sites": [["Li", "4e", 0, 0.3293, 0.25], ["Co", "4a", 0, 0, 0], ["P", "4e", 0, 0.6483, 0.25], ["O", "8f", 0, 0.2469, 0.5459], ["O", "8f", 0.228, 0.4681, 0.7507]], "relaxed_in": "r²SCAN+U (U = 2.3 eV on Co)", "starting_structure": "a calculated one from the Materials Cloud three-dimensional crystals database, as copied in the data set Massive Atomic Diversity"}, "values": {"electronic_permittivity": 3.02, "refractive_index": 1.74, "principal_refractive_indices": [1.713, 1.74, 1.761], "birefringence": 0.047, "reflectance_below_the_gap": 0.073, "electronic_polarisability_Å3_per_formula_unit": 6.61, "electronic_permittivity_tensor": [[3.03, 0, 0.01], [0, 3.1, 0], [0.01, 0, 2.94]], "born_charges_e": [{"site": "Li", "mean": 1.13, "tensor": [[1.06, 0, 0], [0, 1.16, 0], [0, 0, 1.16]]}, {"site": "Co", "mean": 2.36, "tensor": [[2.4, -0.01, 0.04], [0, 2.51, 0.18], [0.03, -0.29, 2.15]]}, {"site": "P", "mean": 3.63, "tensor": [[3.78, 0, 0], [0, 3.74, 0], [0.01, 0, 3.36]]}, {"site": "O1", "mean": -1.71, "tensor": [[-1.19, 0, 0], [0.01, -2.05, -0.59], [0.01, -0.59, -1.89]]}, {"site": "O2", "mean": -1.84, "tensor": [[-2.43, -0.69, -0.02], [-0.64, -1.66, -0.02], [-0.02, -0.02, -1.44]]}]}, "ground_state": {"method": "r²SCAN+U", "program": "dft", "energy_above_hull_meV_per_atom": 0, "magnetic_order": "antiferromagnetic"}, "notes_on_the_results": {"notes": ["The remaining notes are on the crystal's structure and ground state.", "The crystal's structure is within 0.1 Å of space group Cmcm.", "The crystal's relaxation began in space group Cmcm with 14 atoms in the primitive cell, and didn't keep that symmetry."]}, "run_times": {"this_property": ["HSE06 single point (28 atoms, 12 k-points, spin-polarised): 5.1 min on 16 vCPUs (AMD EPYC).", "HSE06 DFPT permittivity and Born charges with their ground state (28 atoms, 12 k-points, further k-points of its own for the field's response, spin-polarised): 6.4 min on 16 vCPUs (AMD EPYC).", "Together these used 3.1 vCPU-hours."]}}